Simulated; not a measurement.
{"formula": "KPbCr2F9", "space_group": "Pnma", "property": "orbital make-up of the electronic states", "method": {"name": "r²SCAN+U (U = 1 eV on Cr), with Löwdin's projections of the states", "program": "our DFT code", "known_error": "In our tests on eleven compounds of Cr to Ni, VASP's U, which acts on other orbitals than our DFT code's, gave the d states 1 to 9 points more of the valence edge, in one made the lowest empty state another band's, and moved the d states' centre up by up to 0.4 eV and the anion's p down by up to 0.6 in the five where those were compared, while another choice of orbitals often changes a share by 10 to 60% of itself."}, "notes": ["Our DFT code projects the states on free atoms' orbitals, made orthogonal by Löwdin's method, and our own script averages over energy, so counts and shares are approximate.", "A shell's centre is the mean energy of the middle 80% of its filled states, over all its element's atoms, and its marks are the means around their 10% and 90% points. Its count includes its share of the bonds, so a formally empty shell has one too.", "What a shell has below the lowest energy that is counted, as in the 2s bands of N, O and F, is left out, so its count can be short.", "Energies are from the valence-band top, and states are counted down to −12 eV, or −17 for K 3p and Pb 6s. A shell may have gaps between its marks, so its centre is a mean and needn't be a level. Weight in a distant band can pull a mark far out, and the centre too.", "The U lowers the filled states of the shell that it acts on and raises the empty ones, so these figures depend on its size.", "The shares of the highest filled and the lowest empty state are means over any states that are degenerate with them. Those within 0.3 eV can differ, since a flatter band nearby can outweigh that state.", "The rest of the states lies in shells that aren't named, such as most elements' outer s, or in no orbital, as between the atoms. Most metals' empty p shells aren't projected on, so their neighbours' counts and shares take in part of that weight.", "These states are calculated without spin–orbit coupling, which would split Pb 6p.", "The remaining notes are on the crystal's structure and ground state.", "In our tests on five chlorides and bromides, the gap in r²SCAN with a U was up to 1.5 eV too narrow. We have tested no fluoride, whose gap may be several eV too narrow.", "r²SCAN+U can choose the wrong magnetic order, or give one to a crystal that really has none."], "values": {"filled_shells": {"K 3p": {"electrons_per_atom": 6.0, "centre_eV": -11.03, "lower_mark_eV": -11.1, "upper_mark_eV": -11.0}, "Pb 6s": {"electrons_per_atom": 1.9, "centre_eV": -5.01, "lower_mark_eV": -7.0, "upper_mark_eV": -1.4}, "Pb 6p": {"electrons_per_atom": 0.6, "centre_eV": -4.04, "lower_mark_eV": -5.1, "upper_mark_eV": -1.6}, "Cr 3d": {"electrons_per_atom": 3.9, "centre_eV": -2.05, "lower_mark_eV": -5.3, "upper_mark_eV": -0.1}, "F 2p": {"electrons_per_atom": 5.6, "centre_eV": -3.6, "lower_mark_eV": -5.3, "upper_mark_eV": -2.2}}, "shares_within_0.3_eV_of_the_valence_band_top_percent": {"Cr 3d": 67, "F 2p": 28, "Pb 6s": 1, "Pb 6p": 1, "the rest": 3}, "shares_within_0.3_eV_of_the_conduction_band_bottom_percent": {"Cr 3d": 75, "F 2p": 15, "Pb 6p": 2, "the rest": 8}, "shares_of_the_highest_filled_state_percent": {"Cr 3d": 58, "F 2p": 35, "Pb 6s": 4, "the rest": 3}, "shares_of_the_lowest_empty_state_percent": {"Cr 3d": 75, "F 2p": 11, "Pb 6p": 4, "the rest": 10}}, "structure": {"cell": {"a": 9.811, "b": 5.403, "c": 13.956}, "sites": [["K", "4c", 0.2324, 0.25, 0.2026], ["Pb", "4c", 0.4449, 0.25, 0.8902], ["Cr", "4c", 0.0667, 0.25, 0.843], ["Cr", "4c", 0.268, 0.25, 0.4934], ["F", "4c", 0.1486, 0.25, 0.3881], ["F", "4c", 0.2437, 0.25, 0.7899], ["F", "4c", 0.3833, 0.25, 0.606], ["F", "8d", 0.0148, 0.0121, 0.751], ["F", "8d", 0.1207, 0.0018, 0.935], ["F", "8d", 0.1548, 0.0083, 0.5517]], "relaxed_in": "r²SCAN+U (U = 1 eV on Cr)", "starting_structure": "a measured one from the Crystallography Open Database"}, "ground_state": {"method": "r²SCAN+U", "program": "our DFT code", "energy_above_hull_meV_per_atom": 0, "magnetic_order": "ferrimagnetic"}, "notes_on_the_results": {"notes": ["The highest energy at which K 3p holds most of the states is −10.95 eV, and the next band begins 3.90 eV above that.", "The remaining notes are on the crystal's structure and ground state.", "Its opposed Cr moments are equal, as in an antiferromagnet, and it counts as ferrimagnetic only because no symmetry relates their sites."]}, "run_times": {"this_property": ["Our DFT code, r²SCAN+U single point with density of states (52 atoms, 45 k-points, 240-point k-mesh for the density of states, spin-polarised): 3.6 min on 16 vCPUs (AMD EPYC)."]}}